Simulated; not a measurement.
{"step": "(CH3)2NNH2* → CH3N(CH2)NH2* + H*", "covered_by": "CO*, 10 in the cell, or 9.8 a nm²", "face": "Ru(0001)", "about": "Part of a network of reactions for the thermal atomic layer deposition of Ru on itself. The slab was cut from the crystal at rev-vdW-DF2's lattice (a = 2.711, c = 4.276 Å), and is 6.4 Å thick, with its lowest 50% of atoms held. In rev-vdW-DF2's tests of this slab with Cl, CO and an adatom, a finer k-mesh than the energies' moved an energy of adsorption by up to 0.01 eV (0.5%), a wider cell (where the site was the same) by 0.01 eV (0.6%), and more held layers by 0.07 eV (3.3%), where the percentages are of those energies' mean size.", "method": "Plane-wave PAW DFT in our DFT code. rev-vdW-DF2 made the structures and vibrations, from starts that learned potentials proposed, and r²SCAN+rVV10, optB88-vdW and RPBE are single points on those structures. optB88-vdW is close kin to rev-vdW-DF2, so their agreement shows little. RPBE has no dispersion, so it binds large fragments too weakly, to the slab and to each other. A star marks what is adsorbed. Energies are electronic, with no zero-point energy unless they say so. PET-MAD ran with D3 dispersion. The slab is Ru64, with its lowest 32 atoms held, in a cell of 1.02 nm² by 25 Å, with a dipole correction. Its k-mesh is 2×2 shifted for structures and 3×3 shifted for energies, which are extrapolated from a Gaussian smearing of 0.2 eV. Each energy had a search for lower electronic states. rev-vdW-DF2's also tested for a magnet, and the other methods have spin only where it found one. In a bond or a structure the slab's atoms are marked (s) and the layer's (l), and z is from the slab's highest atom under the layer alone. Atoms count as bonded within 1.22 times the sum of their covalent radii plus 0.1 Å, and hollows of different stacking aren't told apart. Wavenumbers are with the slab held still, so by the reduced mass the stretch of a bond to one of its atoms is too low, by up to about half where that atom is much the lighter. The layer is held still too, so the stretch of a heavy atom's bond to one of its light atoms can be several times too low. The layer's copies are spectators, and whatever the equation names is added to them. Every structure has that same count, which stay whole on the slab but are arranged anew, and its energy is taken against the layer alone, as its own search arranged it, which needn't be the lowest way. What is added can squeeze the spectators into the rest of a small cell, which can cost more than on a wide face at this coverage. Only a metal atom that is added, bare or in a complex, may bond to spectators, and not if one of its ligands is their like. Any other bond to one counts as another species, and so as another step. Whether such a layer would form, or last at a process's temperature, isn't tested here. Each reactant and product is at its lowest found, in a cell of its own with the whole layer.", "the_layer_alone_in_rev-vdW-DF2": {"copies_by_their_bonds": {"C to 3 Ru": 7, "C to 1 Ru": 3}}, "search": "The learned potential PET-MAD began 18 scans and 40 guesses with the bonds half made, tried tops in 64 further arrangements of the spectators, and refined the lowest. DFT tried 2 of its lowest paths, and a lower one may exist. Moves between sites, of the spectators too, are taken to be faster than the step.", "known_errors": ["Against 15 barriers of small molecules on Ru, Rh, Ir and NiAl, derived from measurements (three are those of functionals that match molecular beams, one of them RPBE), the mean absolute error was 0.41 eV (46% of the mean size) in rev-vdW-DF2, 0.50 (55%) in r²SCAN+rVV10, 0.35 (39%) in optB88-vdW and 0.16 (18%) in RPBE. On average rev-vdW-DF2 put the 7 from the gas 0.56 eV (77%) too low, the 5 splittings on the surface 0.29 eV (31%) too low and the 3 recombinations 0.28 eV (22%) too high. In rev-vdW-DF2, 29 differences between them of over 0.2 eV (0.87 on average) were 58% off, and 86% had the right sign. So rev-vdW-DF2 missed our pass mark (0.2 eV and 25%, with differences under 50% off and 85% right in sign). RPBE met it. Trends between faces are barely tested. No measured case had a halogen, a precursor or a large ligand, or was on Mo or a silicide.", "That check is of clean faces. Among spectators only two values were checked, water's binding among O on Ru and CO's barrier to burning among O on Rh (with 0.44 of a layer, against the measured 0.5), and the mean absolute error was 0.18 eV (20% of the mean size) in rev-vdW-DF2, 0.33 (37%) in r²SCAN+rVV10, 0.18 (21%) in optB88-vdW and 0.27 (30%) in RPBE. These are too few for a pass.", "A lower arrangement may exist. A fragment that is no step's reactant has seldom had such a start.", "Of 161 random states and tops on covered faces, a search twice as long from another seed found one lower by over 0.1 eV for 29 (18%), by 1.12 eV at most, and only a higher one for 25. It found one for 1 of the 2 that had none.", "In 14 random cases with no spin in the narrower cells, VASP's r²SCAN+rVV10 gave the saddles' heights over their two ends within 0.008 eV of this program's on average (1.0% of their mean size), and 0.04 eV at worst."], "outcome": "The top is a saddle that was converged on DFT's forces, with a negative curvature along its mode. DFT relaxations from its two sides gave the structures before and after it. Those could stop at 0.05 eV/Å, so either may be a shelf and no true minimum.", "top_above_the_reactants_eV": {"covered": {"rev-vdW-DF2": 0.63, "r²SCAN+rVV10": 0.69, "optB88-vdW": 0.79, "RPBE": 0.79, "range": "0.16 eV, 22% of their mean size (0.16 eV without RPBE)"}, "clean": {"rev-vdW-DF2": 0.55, "r²SCAN+rVV10": 0.54, "optB88-vdW": 0.66, "RPBE": 0.7}}, "top_above_the_free_molecule_eV": {"covered": {"rev-vdW-DF2": -0.91, "r²SCAN+rVV10": -1.08, "optB88-vdW": -0.64, "RPBE": 1.64, "range": "2.72 eV, 255% of their mean size (0.44 eV without RPBE)", "signs": "differ, but only by RPBE's"}, "clean": {"rev-vdW-DF2": -1.26, "r²SCAN+rVV10": -1.52, "optB88-vdW": -1.15, "RPBE": 0.21}}, "rise_of_the_top_from_the_clean_face_eV": {"rev-vdW-DF2": 0.35, "r²SCAN+rVV10": 0.44, "optB88-vdW": 0.5, "RPBE": 1.43, "range": "1.08 eV, 159% of their mean size (0.15 eV without RPBE)", "signs": "agree"}, "rates": {"about": "By transition-state theory, at kT/h over the highest in free energy of the top and the two sides, with no tunnelling, diffusion or count of equivalent paths. Where two fragments meet, a constant is per site, and is to be multiplied by both coverages. The adsorbate's atoms vibrate harmonically on a rigid slab, with imaginary modes and those under 50 cm⁻¹ raised to that, which understates the entropy of what is loosely bound. They leave out the layer's own vibrations and the entropy of its arrangements. The products apart have no energy here, so no rise to them is counted.", "°C": [200, 300, 400], "forward": {"rev-vdW-DF2_zero_point_change_to_the_top_eV": -0.15, "rev-vdW-DF2_prefactor_over_the_top_at_300_°C_per_s": "4.9e+12", "log10_rate_constant_per_s": {"rev-vdW-DF2": [7.6, 8.5, 9.2], "r²SCAN+rVV10": [6.9, 8.0, 8.7], "optB88-vdW": [5.9, 7.1, 8.0], "RPBE": [5.8, 7.1, 8.0], "range": [1.8, 1.4, 1.2], "range_without_RPBE": [1.7, 1.4, 1.2]}}, "from_the_gas": {"about": "Of an ideal gas that is trapped at every collision, and then either leaves or takes this step, on 15 sites a nm². It assumes a free way to where the path begins, which may be a ready hole in the layer, so the real chance may be orders of magnitude lower.", "collisions_per_site_and_s_at_10_Pa": [10000.0, 9500.0, 8700.0], "log10_chance_per_collision_if_the_way_in_is_free": {"rev-vdW-DF2": [0.0, 0.0, -0.1], "r²SCAN+rVV10": [0.0, 0.0, 0.0], "optB88-vdW": [-0.1, -0.5, -1.2], "RPBE": [-23.5, -20.4, -18.2], "range": [23.5, 20.4, 18.2], "range_without_RPBE": [0.1, 0.5, 1.2]}}}, "in_rev-vdW-DF2": {"apart": {"(CH3)2NNH2*": "N to 1 Ru (×2)", "H*": "H to 3 Ru"}, "along_the_path": {"before": {"eV_against_the_top_on_the_structures_mesh": -0.62, "parting_C6–H9_Å": 1.11, "bonded": "N to 1 Ru (×2)"}, "top": {"eV_against_the_top_on_the_structures_mesh": 0.0, "parting_C6–H9_Å": 1.49, "bonded": "N to 1 Ru (×2); C to 1 Ru; H to 1 Ru"}, "after": {"eV_against_the_top_on_the_structures_mesh": -0.4, "parting_C6–H9_Å": 2.22, "bonded": "N to 1 Ru (×2); C to 1 Ru; H to 3 Ru"}}, "at_the_top": {"bonds_to_the_slab_Å": {"N5–Ru(s)": [2.41], "C6–Ru(s)": [2.25], "H9–Ru(s)": [1.7], "N10–Ru(s)": [2.19]}, "own_bonds_Å": {"C1–N5": 1.49, "N5–C6": 1.47, "N5–N10": 1.46}, "bader_charge_e": 0.27, "bader_charges_e": {"C1": 0.25, "N5": -0.65, "C6": 0.1, "N10": -0.7}, "work_function_eV": {"the_layer_alone": 6.91, "with_it": 6.16}, "wavenumbers_cm-1": "936i 138 165 218 231 264 304 341 501 518 571 669 720 814 819 958 1005 1105 1121 1165 1194 1236 1300 1399 1419 1436 1444 1586 1732 2865 2931 3044 3081 3086 3174 3243", "to_the_nearest_spectators_Å": ["H11–O(l) 1.91", "H7–O(l) 2.05", "H4–O(l) 2.15"], "structure_Å": "C1 0.00 0.00 3.43; H2 -0.01 0.71 4.27; H3 0.92 -0.59 3.45; H4 -0.87 -0.67 3.49; N5 -0.03 0.76 2.15; C6 1.06 1.73 2.10; H7 2.01 1.25 2.34; H8 0.91 2.53 2.86; H9 0.59 2.81 1.18; N10 -1.25 1.56 2.04; H11 -2.05 1.00 2.40; H12 -1.18 2.40 2.65; Ru(s) 0.01 -0.24 -0.04; Ru(s) 1.34 2.01 -0.11; Ru(s) -1.37 1.98 -0.10; O(l) -3.91 0.61 2.60; O(l) 3.93 0.57 2.60; O(l) -2.49 -1.79 2.64"}}, "notes": ["In RPBE the reactant lies above the free molecule at this structure, so barriers and rates from that state mean little there."], "doubts": ["The barrier to getting through the layer from the gas has no estimate here, and may be what limits this step."], "run_times": ["a search for a fragment's layers with the learned potential PET-MAD (104 atoms): 2,716 s on 16 vCPUs (AMD EPYC).", "anneals by molecular dynamics, and relaxations with a learned potential, and not DFT (84 atoms): 67 s on one shared H100.", "relaxations with a learned potential, and not DFT (84 atoms): 2 s on one shared H100.", "rev-vdW-DF2 relaxation of a slab in our DFT code, 5 runs (84 atoms): 60 to 220 s each on 16 vCPUs (AMD EPYC, Intel Xeon).", "rev-vdW-DF2 single point on a slab in our DFT code, with a search for lower electronic states, 4 runs (84 to 96 atoms): 28 to 372 s each on 16 vCPUs (AMD EPYC).", "a search for a fragment's poses with the learned potential PET-MAD (76 atoms): 376 s on 16 vCPUs (AMD EPYC).", "a search for a step's saddles with the learned potential PET-MAD, 2 runs (76 to 96 atoms): 800 to 1,601 s each on 16 vCPUs (AMD EPYC).", "a search for a fragment's poses among spectators with the learned potential PET-MAD (96 atoms): 373 s on 16 vCPUs (Intel Xeon).", "rev-vdW-DF2 search for a saddle and its ends in our DFT code, with the learned potential PET-MAD choosing the steps (96 atoms): 1,033 s on 16 vCPUs (AMD EPYC).", "r²SCAN+rVV10 single point on a slab in our DFT code, with a search for lower electronic states, 2 runs (84 to 96 atoms): 264 to 344 s each on 16 vCPUs (Intel Xeon).", "optB88-vdW single point on a slab in our DFT code, with a search for lower electronic states, 2 runs (84 to 96 atoms): 91 to 328 s each on 16 vCPUs (Intel Xeon).", "RPBE single point on a slab in our DFT code, with a search for lower electronic states, 2 runs (84 to 96 atoms): 48 to 71 s each on 16 vCPUs (AMD EPYC, Intel Xeon).", "rev-vdW-DF2 force constants of an adsorbate by finite differences in our DFT code, 2 runs (96 atoms): 580 to 796 s each on 16 vCPUs (AMD EPYC)."]}